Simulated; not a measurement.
{"formula": "KEuPSe4", "space_group": "P2_1/m", "property": "altermagnetism and spin splitting", "method": {"name": "r²SCAN+rVV10", "program": "dft", "known_error": "Its classing of a given order agreed with a second analysis for all 137 antiferromagnets in our tests, so it is as sure as the calculated order and structure."}, "notes": ["These values belong to the calculated collinear order, which may well not be the real one, and another order would have others.", "In the calculated order, spins are opposed in half of the Eu–Eu pairs at 4.55 Å and in half at 5.31 Å. The real crystal's pattern can be another.", "The remaining notes are on the crystal's structure and ground state.", "r²SCAN can make the volume of a compound of divalent Eu 5% too small.", "r²SCAN puts europium's filled 4f states too high, so the real gap may be much wider than r²SCAN's.", "r²SCAN+rVV10 can choose the wrong magnetic order, or give one to a crystal that really has none."], "caution": "The crystal's structure or ground state is in some doubt; see the notes after the results.", "values": {"is_altermagnet": false, "largest_spin_moment_within_a_sphere_μB": 6.83}, "structure": {"cell": {"a": 6.797, "b": 6.902, "c": 8.912, "beta": 107.77}, "sites": [["K", "2e", 0.2266, 0.25, 0.4308], ["Eu", "2e", 0.2715, 0.25, 0.9512], ["P", "2e", 0.702, 0.25, 0.8044], ["Se", "2e", 0.8787, 0.25, 0.0586], ["Se", "2e", 0.9021, 0.25, 0.6514], ["Se", "4f", 0.4938, 0.5042, 0.7583]], "relaxed_in": "r²SCAN+rVV10", "starting_structure": "a measured one from the Crystallography Open Database"}, "ground_state": {"method": "r²SCAN+rVV10", "program": "dft", "energy_above_hull_meV_per_atom": 13, "magnetic_order": "antiferromagnetic", "kind_of_order_is_decided_in_this_method": false}, "notes_on_the_results": {"notes": ["It isn't an altermagnet, since a translation takes one spin's atoms to the other's, which makes the two spins' bands the same at every k-point. None of the orders that were searched is one.", "The remaining notes are on the crystal's structure and ground state.", "The magnetic order is undecided, since the lowest states are too close to rank with confidence."]}}